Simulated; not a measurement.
{"material": "amorphous Si₅₃Zr₂₁La₁₄P₁₂ oxide", "nominal_atomic_percent": {"La": 4.68, "O": 66.56, "P": 4.01, "Si": 17.73, "Zr": 7.02}, "how_its_cells_were_made": "The learned potential PET-MAD-S 1.6 cooled 6 melts of about 100 atoms (starting temperature 3800 to 4200 K) at 84 to 92 K/ps, with its pressure corrected to DFT's, to 45% of their starting temperature, and then to 300 K in a few ps. VASP, in r²SCAN+rVV10 without spin, then relaxed each glass's atoms and volume at 0 K. Springs kept the hot anions from pairing. So fast a quench leaves more disorder than a real glass has, and the composition may really crystallise or unmix.", "cell": "Number 4 of 6. One cell's values scatter about the glass's.", "atoms_in_the_cell": {"La": 4, "O": 64, "P": 4, "Si": 17, "Zr": 7}, "structure": {"method": "A learned potential's quench, last relaxed in r²SCAN+rVV10 by our DFT code.", "cubic_cell_side_angstrom": 10.81, "positions_angstrom": {"La": [[7.96, 7.31, 10.65], [9.98, 9.15, 4.25], [6.96, 3.64, 9.54], [10.67, 1.85, 2.08]], "O": [[4.35, 0.24, 1.25], [10.2, 8.12, 0.54], [7.18, 2.11, 4.27], [8.22, 7.94, 3.56], [10.06, 6.13, 9.5], [2.49, 9.16, 6.85], [7.41, 1.4, 9.83], [0.99, 6.87, 2.35], [7.26, 4.73, 2.84], [6.16, 9.86, 10.28], [1.19, 4.4, 1.27], [4.18, 8.64, 9.26], [9.39, 3.7, 8.74], [2.23, 7.08, 10.62], [10.04, 10.31, 2.24], [8.43, 8.07, 8.33], [1.56, 4.53, 9.64], [7.75, 1.09, 6.52], [4.65, 7.44, 0.71], [4.95, 3.45, 8.27], [1.41, 8.18, 4.53], [2.79, 1.04, 5.8], [4.25, 8.08, 5.02], [2.71, 9.45, 0.53], [6.86, 0.63, 1.52], [5.25, 1.86, 6.01], [5.48, 6.1, 4.11], [8.49, 9.9, 0.15], [2.86, 5.99, 4.17], [1.33, 9.02, 9.08], [0.29, 5.8, 4.65], [5.85, 9.26, 2.64], [6.88, 7.4, 6.19], [6.27, 9.88, 7.72], [0.94, 10.76, 4.7], [5.09, 3.52, 3.91], [9.6, 3.92, 3.23], [8.79, 3.21, 5.78], [1.04, 2.62, 4.19], [4.34, 0.43, 8.78], [4.68, 5.02, 1.86], [2.45, 3.29, 7.61], [0.61, 2.54, 10.59], [6.96, 6.07, 8.69], [6.59, 5.56, 0.35], [9.99, 10.3, 8.46], [0.25, 4.63, 7.2], [1.93, 0.77, 1.73], [6.52, 10.03, 5.09], [3.12, 3.01, 0.18], [0.01, 8.22, 7.03], [5.05, 0.89, 3.55], [9.19, 5.69, 1.44], [2.12, 6.7, 7.88], [8.9, 5.86, 7.03], [0.18, 10.67, 10.76], [1.39, 0.93, 8.6], [4.29, 5.42, 9.94], [4.21, 5.67, 6.46], [8.51, 3.27, 1.13], [0.32, 2.09, 6.46], [3.1, 9.75, 2.96], [8.68, 9.58, 6.37], [9.35, 1.04, 4.5]], "P": [[8.64, 4.42, 2.11], [2.96, 10.51, 1.65], [1.77, 3.58, 0.09], [8.34, 1.84, 5.27]], "Si": [[9.85, 5.19, 8.18], [9.54, 9.01, 7.63], [5.65, 4.8, 3.12], [1.28, 1.41, 5.32], [7.63, 6.81, 7.45], [5.56, 2.09, 4.48], [4.12, 6.45, 5.08], [9.99, 9.69, 0.76], [5.19, 9.91, 8.97], [7.24, 0.17, 10.8], [1.56, 8.17, 7.7], [3.44, 8.14, 10.65], [0.64, 10.48, 9.21], [1.41, 6.67, 3.88], [5.0, 5.85, 0.49], [7.19, 10.33, 6.48], [5.6, 10.8, 2.31]], "Zr": [[3.94, 1.9, 7.51], [6.45, 8.17, 4.26], [0.55, 6.31, 0.49], [0.58, 2.82, 8.41], [10.62, 3.98, 5.2], [3.36, 5.06, 8.21], [2.78, 9.67, 5.0]]}}, "density": {"method": "The volume that VASP's r²SCAN+rVV10 gave after the learned potential's quench.", "known_error": "It was 4% from the measured density (root mean square) in 45 oxide glasses and dense films.", "g_per_cm3": 3.71}, "thermal_conductivity": {"method": "Calculated by the harmonic theory of Allen and Feldman, in r²SCAN+rVV10 without spin, by our plane-wave PAW DFT code. That relaxed the cell's atoms again at its volume, to 0.003 eV/Å, and found its force constants by perturbation theory, at 500 eV and Γ. They were interpolated to 4×4×4 wavevectors, with the long-ranged forces of the Born charges. A mode's diffusivity sums its couplings to the others by the heat flux, and we gave that sum's delta function a Gaussian's standard deviation of 1.4 meV, which is four spacings of the lower half of the modes. The modes have Bose–Einstein statistics, and the structure is frozen at every temperature. Anharmonicity, the long free paths of sound waves, any electrons' heat and a film's interfaces are left out.", "known_error": "It usually reads low, and it failed its check on films. For about 55 bulk oxide glasses at room temperature, it gave a median 0.8 of the measured value, and 0.65 to 1.1 for eight in ten. About a quarter of those were measured as diffusivities, which we multiplied by our own heat capacities. For 19 oxide and nitride films the median was 0.8 too, but that range was 0.5 to 1.6, and it predicted the changes between one laboratory's films no better than assuming none. In–Zn and In–Ga–Zn oxides read 0.45 to 0.75, and no oxide of Hf or Zr could be checked. Other temperatures are nearly unchecked, and the cold values can be much lower still, as Si₃N₄'s was at 100 K.", "at_300_k_w_per_m_k": 0.725, "along_x_y_and_z_at_300_k_w_per_m_k": [0.713, 0.743, 0.718], "by_temperature_w_per_m_k": {"100 K": 0.385, "150 K": 0.518, "200 K": 0.609, "250 K": 0.674, "300 K": 0.725, "400 K": 0.795, "500 K": 0.841, "600 K": 0.871}}, "dielectric_response": {"method": "Perturbation theory in r²SCAN+rVV10 by our DFT code, on a shifted 2×2×2 mesh, with the ions' part from the harmonic modes at Γ. One soft mode can dominate that part in a cell.", "known_error": "These weren't themselves checked against measurements. In 356 oxide cells both constants were a median 2% above those of a method in VASP, whose static constant erred by about 25% against measured oxides. That one was 1.6 to 1.8 times too high for five of nine films with much La or Zr, and only 0.4 to 0.6 of the four highest measured constants, those of Nb₂O₅, SrTa₂O₆, LaLuO₃ and a bismuth borate.", "electronic_dielectric_constant": 3.03, "static_dielectric_constant": 10.5, "mean_born_charges_e": {"La": 4.12, "O": -1.92, "P": 3.6, "Si": 3.45, "Zr": 4.8}}, "run_times": ["r²SCAN+rVV10 relaxation, perturbation theory with a field and Allen–Feldman sums in our DFT code (96 atoms): 407 s on 16 vCPUs (AMD EPYC)."]}